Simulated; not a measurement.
{"formula": "Cs3Ag2PdCl9", "space_group": "P-3m1", "property": "Bader charges", "method": {"name": "r²SCAN+rVV10, with Bader's analysis of the density", "program": "our DFT code", "known_error": "In our tests on over 100 crystals, our DFT code's and VASP's mean charges of an element differed by 0.01 e in the median, and by about 0.3 e at most, in perchlorates, where our DFT code's match a calculation with all the electrons."}, "notes": ["Sites are numbered by element in the order of the structure's list, and are given only where an element's atoms differ by 0.05 e or more.", "A Bader charge is not an oxidation state: in a salt it's usually smaller, and in an alloy it also counts how the atoms share the space.", "Our own script averages the atoms' charges, and gives any maximum of the density on a bond between two like atoms of a non-metal or metalloid to those atoms.", "Electrons between the atoms, as in an electride, count as an atom's unless the density has a maximum there.", "The remaining notes are on the crystal's structure and ground state.", "r²SCAN+rVV10 puts Cu's and Ag's filled d levels too high, so such a compound's gap is typically 1 to 2 eV too narrow, and can close."], "values": {"mean_charges_e": {"Cs": 0.87, "Ag": 0.77, "Pd": 0.9, "Cl": -0.56}, "charges_of_unlike_sites_e": {"Cl1": -0.63, "Cl2": -0.53}, "mean_basin_volumes_Å3": {"Cs": 34.3, "Ag": 16.6, "Pd": 13.9, "Cl": 26.9}}, "structure": {"cell": {"a": 7.19, "c": 8.762}, "sites": [["Cs", "1a", 0, 0, 0], ["Cs", "2d", "1/3", "2/3", 0.3253], ["Ag", "2d", "1/3", "2/3", 0.8276], ["Pd", "1b", 0, 0, 0.5], ["Cl", "3e", 0.5, 0, 0], ["Cl", "6i", 0.1592, 0.8408, 0.6574]], "relaxed_in": "r²SCAN+rVV10", "starting_structure": "a calculated one from the Alexandria database"}, "ground_state": {"method": "r²SCAN+rVV10", "program": "our DFT code", "energy_above_hull_meV_per_atom": 4, "magnetic_order": "none"}, "run_times": {"this_property": ["Our DFT code, r²SCAN+rVV10 single point with Bader charges (15 atoms, 288 k-points): 23 s on 16 vCPUs (Intel Xeon)."]}}